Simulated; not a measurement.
{"formula": "Zr2VNi", "space_group": "P4/mmm", "property": "plasma frequency and Fermi velocity", "method": {"name": "r²SCAN", "program": "The DFT code and BoltzTraP2 26.3.1", "known_error": "In our tests on 28 metals, its plasma frequencies missed the measured ones by 13% in the median and were mostly too high, most of all in the magnets Fe and FeSn, at 1.7 and 2.6 times the measured."}, "notes": ["BoltzTraP2 interpolated the bands from 356 irreducible k-points. The sums over the Fermi surface are at 300 K, without spin–orbit coupling. The plasma frequency is Drude's, unscreened. All electrons are taken to have one mean free path λ, which isn't calculated. Correlations that make electrons heavier are left out.", "These are the figures of the magnetic order that is given, and can change much with that order.", "The remaining notes are on the crystal's structure and ground state.", "r²SCAN can give a metal moments that are too large, or that the real one lacks, and can choose the wrong order."], "structure": {"cell": {"a": 3.3, "c": 6.478}, "sites": [["Zr", "2g", 0, 0, 0.2619], ["V", "1c", 0.5, 0.5, 0], ["Ni", "1d", 0.5, 0.5, 0.5]], "relaxed_in": "r²SCAN", "starting_structure": "a calculated one from the Alexandria database"}, "values": {"plasma_frequency_eV": 3.08, "rms_fermi_velocity_1e5_m_per_s": 2.36, "resistivity_times_mean_free_path_1e-16_ohm_m2": 14.4, "lowest_plasma_frequency_eV": 2.76, "highest_plasma_frequency_eV": 3.23, "resistivity_times_mean_free_path_along_best_axis_1e-16_ohm_m2": 13.2, "resistivity_times_mean_free_path_along_worst_axis_1e-16_ohm_m2": 17.6}, "ground_state": {"method": "r²SCAN", "program": "dft", "energy_above_hull_meV_per_atom": 65, "magnetic_order": "antiferromagnetic"}, "notes_on_the_results": {"notes": ["The plasma frequency is 3.23 eV in the ab plane and 2.76 along c, with a root mean square of 3.08. On their own k-mesh, these sums have 1.14 states per eV and atom at the Fermi level.", "The resistivity times λ is 13.2 × 10⁻¹⁶ Ω m² in the ab plane and 17.6 along c, with a harmonic mean of 14.4."]}, "run_times": {"this_property": ["r²SCAN single point with band energies, 5 runs (8 atoms, 1,568 k-points, spin-polarised): from 28 s (bands at 60 k-points) to 83 s (bands at 320 k-points) on 16 vCPUs (Intel Xeon), summing to 4.5 min.", "BoltzTraP2, band interpolation and Boltzmann transport, 3 runs (8 atoms): from 5 s (14 bands, 60 irreducible k-points) to 7 s (16 bands, 356 irreducible k-points) on 4 vCPUs (Intel Xeon), summing to 17 s.", "Together these used 72 vCPU-minutes."]}}